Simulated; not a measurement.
{"formula": "Hf3Ni4Bi2Sb2", "space_group": "I-42m", "property": "lattice thermal conductivity", "of": {"temperature_K": 600}, "method": {"name": "the phonons' Boltzmann equation with three-phonon, four-phonon and isotope scattering, and wave-like tunnelling between branches, on forces from r²SCAN", "program": "The DFT code, phono3py 4.13 and FourPhonon 1.3, with our own scripts for the force constants", "known_error": "In our test of r²SCAN near 300 K on 44 crystals that are bonded in three dimensions, it lay typically 13% above single crystals' measured values and 50% above polycrystals', and one in ten was off by a factor of 2."}, "notes": ["The crystal is taken as perfectly ordered, and any mixing of its elements on one kind of site, as in a solid solution, would usually lower the conductivity, and greatly if their masses differ widely.", "The conductivity is a mean over directions, for the perfect lattice as it is at 0 K, whether or not that survives to this temperature.", "The force constants were fitted to the forces in 126 randomly displaced supercells, with Born charges found by perturbation theory with r²SCAN.", "The strongest bonds set the cubic forces' share, which says little of a loosely held atom.", "The carriers' medians are weighted by the heat that each mode carries, and that of the free path needn't be the product of the other two. These medians follow whichever modes still carry the heat, so more scattering can raise them.", "Branches are counted from the lowest at each wavevector.", "The phonons' mesh has 810 wavevectors, and a listed mode's share of the heat is that of all its equivalent wavevectors together. The modes nearest Γ also stand for the longer waves that the mesh misses, so their shares, and those of the lowest frequencies, depend on the mesh.", "Tunnelling between branches is in the conductivity, and is left out of the shares of the heat and of the medians.", "An element's sites are numbered in the order in which the structure lists them.", "Wavevectors q are in the reciprocal axes of the conventional cell.", "The vibrations are calculated without spin–orbit coupling, which can shift them with such heavy atoms.", "The remaining notes are on the crystal's structure and ground state.", "Without spin–orbit coupling, the gap in r²SCAN of a compound of Pb, Bi or Po can be far wider than the real one, as it is in PbTe and Bi₂Te₃."], "values": {"conductivity_W_per_m_K": 3.8, "conductivity_by_axis_W_per_m_K": {"a": 3.8, "b": 3.8, "c": 3.8}, "isotopically_pure_conductivity_W_per_m_K": 3.8, "conductivity_in_100_nm_grains_W_per_m_K": 2.4, "conductivity_by_axis_within_one_100_nm_grain_W_per_m_K": {"a": 2.5, "b": 2.5, "c": 2.3}, "frequency_below_which_heat_is_carried_in_100_nm_grains_cm-1": {"50%": 52, "90%": 115}, "percent_of_heat_by_the_lowest_three_branches_in_100_nm_grains": 71, "lattice_thermal_diffusivity_mm2_per_s": 1.9, "isochoric_heat_capacity_MJ_per_m3_K": 2.0, "heat_carriers": {"median_free_path_nm": 60, "median_speed_km_per_s": 2.2, "median_lifetime_ps": 23, "percent_of_heat_capacity_that_carries_half_the_heat": 0.77}, "frequency_below_which_heat_is_carried_cm-1": {"50%": 43, "90%": 102}, "percent_of_heat_by_frequency_cm-1": {"0 to 40": 46, "40 to 60": 31, "60 to 80": 6, "80 to 100": 7, "100 to 120": 5, "120 to 140": 3, "over 140": 3}, "percent_of_heat_by_branch": {"1": 24, "2": 25, "3": 31, "4": 2, "5": 3, "6": 2, "7 to 33": 13}, "modes_that_carry_the_most_heat": [{"branch": 3, "at": "q = (1/9, 0, 1/5)", "equivalent_wavevectors": 8, "frequency_cm-1": 35, "speed_km_per_s": 4.1, "lifetime_ps": 49, "percent_of_heat": 6.4}, {"branch": 3, "at": "q = (1/9, 0, 0)", "equivalent_wavevectors": 4, "frequency_cm-1": 27, "speed_km_per_s": 4.3, "lifetime_ps": 47, "percent_of_heat": 4.2}, {"branch": 3, "at": "q = (1/9, 1/9, 1/5)", "equivalent_wavevectors": 8, "frequency_cm-1": 43, "speed_km_per_s": 4.0, "lifetime_ps": 32, "percent_of_heat": 3.6}, {"branch": 3, "at": "q = (1/9, 1/9, 0)", "equivalent_wavevectors": 4, "frequency_cm-1": 37, "speed_km_per_s": 4.1, "lifetime_ps": 44, "percent_of_heat": 3.0}, {"branch": 3, "at": "q = (0, 0, 1/5)", "equivalent_wavevectors": 2, "frequency_cm-1": 24, "speed_km_per_s": 4.3, "lifetime_ps": 77, "percent_of_heat": 3.0}, {"branch": 2, "at": "q = (2/9, 1/9, 1/5)", "equivalent_wavevectors": 16, "frequency_cm-1": 36, "speed_km_per_s": 2.3, "lifetime_ps": 29, "percent_of_heat": 1.9}, {"branch": 2, "at": "q = (1/9, 0, 1/5)", "equivalent_wavevectors": 8, "frequency_cm-1": 21, "speed_km_per_s": 2.5, "lifetime_ps": 37, "percent_of_heat": 1.9}, {"branch": 1, "at": "q = (1/9, 1/9, 1/5)", "equivalent_wavevectors": 8, "frequency_cm-1": 25, "speed_km_per_s": 2.4, "lifetime_ps": 44, "percent_of_heat": 1.8}], "heat_capacity_weighted_anharmonic_linewidth_percent_of_frequency": 1.6, "cubic_forces_at_classical_thermal_displacements_percent_of_harmonic": 19, "four_phonon_percent_of_heat_carrying_phonons_scattering": 5, "tunnelling_percent_of_conductivity": 4}, "structure": {"cell": {"a": 6.09, "c": 12.142}, "sites": [["Hf", "2a", 0, 0, 0], ["Hf", "4d", 0, 0.5, 0.25], ["Ni", "8i", 0.2375, 0.2375, 0.1335], ["Bi", "4c", 0, 0.5, 0], ["Sb", "4e", 0, 0, 0.2618]], "relaxed_in": "r²SCAN", "starting_structure": "a calculated one from the Open Quantum Materials Database"}, "ground_state": {"method": "r²SCAN", "program": "dft", "energy_above_hull_meV_per_atom": 0, "magnetic_order": "none"}, "notes_on_the_results": {"notes": ["The conductivity would be 6% higher without four-phonon scattering, and unchanged in the relaxation-time approximation.", "Our own correction for the longest sound waves, which phono3py's mesh samples poorly, gives 12% of the conductivity.", "The grains' walls are taken to scatter every phonon. The conductivity in grains includes 0.17 W/(m K) of tunnelling, which was calculated again with the walls' scattering added to the modes' widths. The values by axis within one grain include tunnelling.", "Tunnelling isn't calculated again for the mean values without four-phonon scattering and with one isotope of each element, but is held at 0.17 W/(m K).", "By the fitted force constants, the lowest optical mode at Γ is 75 cm⁻¹, moving the atoms mostly perpendicular to c, with 82% of its kinetic energy on Bi and 13% on Hf; and the lowest mode of the waves that double the cell, at the zone-boundary point q = (0, 0, 1), is 51 cm⁻¹, moving the atoms mostly perpendicular to c, with 40% of its kinetic energy on Bi, 32% on Hf (31% on Hf2), 16% on Sb and 13% on Ni. A mode can be low because its atoms are heavy, so these shares needn't show which atom is held most loosely.", "A separate calculation of its harmonic spectrum, by frozen waves, found no imaginary mode at its own wavevectors."]}, "run_times": {"this_property": ["Drawing of randomly displaced supercells: 1 s on 4 vCPUs (AMD EPYC).", "r²SCAN single point, 102 runs: from 11 s (44 atoms, 2×2×2 k-mesh) to 81 s (55 atoms, 12 k-points) on 16 vCPUs, summing to 62 min.", "r²SCAN single point, 28 runs (33 atoms): from 46 s (9 k-points) to 89 s (12 k-points) on 4 vCPUs (Intel Xeon), summing to 32 min.", "r²SCAN DFPT permittivity and Born charges with their ground state (11 atoms, 5×5×5 k-mesh, further k-points of its own for the field's response): 53 s on 16 vCPUs (Intel Xeon).", "phono3py and FourPhonon, phonon Boltzmann transport with three-phonon scattering and randomly sampled four-phonon processes, after a fit of force constants to given forces (11 atoms, 810 three-phonon q-points): 4.8 min on 16 vCPUs (AMD EPYC).", "Together these used 20 vCPU-hours."]}}